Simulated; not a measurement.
{"formula": "BaSn2Te3", "space_group": "Pmc2_1", "property": "electric field gradients and quadrupole couplings", "method": {"name": "r²SCAN+rVV10", "program": "dft", "known_error": "In our tests on 74 crystals, 83 quadrupole couplings of various elements lay typically 10% from the measured ones, and within 25% four times in five, though small ones can be far off."}, "notes": ["The gradients are for atoms at rest. Vzz is the tensor's principal value of largest size. A coupling is the size of eQVzz/h, for the isotope's tabulated quadrupole moment Q (Stone, IAEA, INDC(NDS)-0833, 2021). A site's number counts its element's sites in the structure's order.", "Spin–orbit coupling is left out, which can move the gradients at and beside Sn and Te. In our tests it moved some heavy elements' by next to nothing, and Bi's in Bi₂Se₃ by over half.", "The remaining notes are on the crystal's structure and ground state.", "Without spin–orbit coupling, a narrow gap in r²SCAN+rVV10 of a compound of Sb, Te, Hg or Tl can be too wide as well as too narrow."], "structure": {"cell": {"a": 4.42, "b": 11.832, "c": 8.102}, "sites": [["Ba", "2a", 0, 0.1312, 0], ["Sn", "2a", 0, 0.1827, 0.4575], ["Sn", "2b", 0.5, 0.4934, 0.4932], ["Te", "2a", 0, 0.3756, 0.6815], ["Te", "2b", 0.5, 0.0679, 0.6792], ["Te", "2b", 0.5, 0.2997, 0.2246]], "relaxed_in": "r²SCAN+rVV10", "starting_structure": "a calculated one from the Alexandria database"}, "values": {"sites": {"Ba": {"Vzz_1e21_V_per_m2": 4.68, "asymmetry": 0.34, "Vzz_axis": "at 74° to its shortest bond (to Te)", "isotope": "137Ba", "quadrupole_coupling_size_MHz": 26.7, "highest_NQR_line_MHz": 13.6}, "Sn1": {"Vzz_1e21_V_per_m2": -8.89, "asymmetry": 0.16}, "Sn2": {"Vzz_1e21_V_per_m2": 3.95, "asymmetry": 0.29}, "Te1": {"Vzz_1e21_V_per_m2": 11.4, "asymmetry": 0.74}, "Te2": {"Vzz_1e21_V_per_m2": -17.8, "asymmetry": 0.05}, "Te3": {"Vzz_1e21_V_per_m2": 16.1, "asymmetry": 0.22}}}, "ground_state": {"method": "r²SCAN+rVV10", "program": "dft", "energy_above_hull_meV_per_atom": 55, "magnetic_order": "none"}, "run_times": {"this_property": ["r²SCAN+rVV10 single point with electric field gradients (12 atoms, 120 k-points): 64 s on 4 vCPUs (Intel Xeon)."]}}